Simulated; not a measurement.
{"formula": "Sc2Fe3Si5", "space_group": "P4/mnc", "property": "orbital make-up of the electronic states", "method": {"name": "r²SCAN, with Löwdin's projections of the states", "program": "our DFT code", "known_error": "In our tests on 61 crystals, our DFT code and VASP agreed within 0.05 eV on a centre and 1 point on a share nine times in ten, but another choice of orbitals often changes a share by 10 to 60% of itself, and typically moves a centre by 0.1 eV, or by 0.3 for an early metal's d and 0.7 for a metal's p."}, "notes": ["Our DFT code projects the states on free atoms' orbitals, made orthogonal by Löwdin's method, and our own script averages over energy, so counts and shares are approximate.", "A shell's centre is the mean energy of the middle 80% of its filled states, over all its element's atoms, and its marks are the means around their 10% and 90% points. Its count includes its share of the bonds, so a formally empty shell has one too.", "Energies are from the Fermi level, and states are counted down to −12 eV, or −17 for Sc 3d and Si 3p. A shell may have gaps between its marks, so its centre is a mean and needn't be a level. Weight in a distant band can pull a mark far out, and the centre too.", "Densities of states are of both spins, and are converged to about 5%, except beside narrow peaks and in dips. Those at the Fermi level are averaged over about 0.1 eV, so beside a steep edge they take in its tail.", "The rest of the states lies in shells that aren't named, such as most elements' outer s, or in no orbital, as between the atoms. Most metals' empty p shells aren't projected on, so their neighbours' counts and shares take in part of that weight.", "The d shell of Sc is wide enough to take in part of the neighbours' states, so its weight in the filled states and at the Fermi level can be too high."], "caution": "The crystal's structure or ground state is in some doubt; see the notes after the results.", "values": {"filled_shells": {"Sc 3d": {"electrons_per_atom": 2.1, "centre_eV": -2.58, "lower_mark_eV": -6.9, "upper_mark_eV": -0.5}, "Fe 3d": {"electrons_per_atom": 7.1, "centre_eV": -1.93, "lower_mark_eV": -4.3, "upper_mark_eV": -0.5}, "Si 3p": {"electrons_per_atom": 2.9, "centre_eV": -4.25, "lower_mark_eV": -8.7, "upper_mark_eV": -1.5}}, "states_at_the_fermi_level_per_eV_per_atom": 0.36, "mean_states_per_eV_per_atom_in_ranges_from_the_fermi_level": {"−1.5 to 0 eV": 0.81, "−0.3 to 0 eV": 0.52, "0 to 0.3 eV": 0.34, "0 to 1.5 eV": 0.43}, "shares_at_the_fermi_level_percent": {"Fe 3d": 58, "Sc 3d": 20, "Si 3p": 16, "the rest": 6}, "states_at_the_fermi_level_per_eV_per_atom_of_its_element": {"Sc 3d": 0.35, "Fe 3d": 0.69, "Si 3p": 0.12}}, "structure": {"cell": {"a": 10.092, "c": 5.244}, "sites": [["Sc", "8h", 0.069, 0.2367, 0], ["Fe", "4d", 0, 0.5, 0.25], ["Fe", "8h", 0.3564, 0.623, 0], ["Si", "4e", 0, 0, 0.2492], ["Si", "8g", 0.1775, 0.6775, 0.25], ["Si", "8h", 0.1812, 0.4732, 0]], "relaxed_in": "r²SCAN", "starting_structure": "a calculated one from the Materials Project"}, "ground_state": {"method": "r²SCAN", "program": "our DFT code", "energy_above_hull_meV_per_atom": 0, "magnetic_order": "antiferromagnetic", "kind_of_order_is_decided_in_this_method": false}, "notes_on_the_results": {"notes": ["Within 1.5 eV of the Fermi level the density of states, per eV and atom and averaged over about 0.1 eV, is highest (1.24) at −1.45 eV. Within 1.5 eV of the Fermi level it is lowest (0.32) at +0.10 eV.", "The remaining notes are on the crystal's structure and ground state.", "The magnetic order is undecided, since the lowest states are too close to rank with confidence. DFT often gives a metal weak moments that the real one lacks, so this one's may not be real."]}, "run_times": {"this_property": ["Our DFT code, r²SCAN single point with density of states (40 atoms, 112 k-points, 637-point k-mesh for the density of states, spin-polarised): 6.2 min on 16 vCPUs (AMD EPYC)."]}}